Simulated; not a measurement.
{"formula": "Na2Sb4O7", "space_group": "C2/c", "property": "point defect", "of": {"defect": "Tb on Na's site"}, "method": {"name": "HSE06 supercell at one k-point, with the atoms held where r²SCAN left them after a search in PBEsol, and corrected for its size, with the 4f electrons of Tb held in the core, as many as Tb³⁺ has", "program": "VASP 6.6.1, with our DFT code for the band gap and the permittivities, and pydefect 0.10.1 for the correction", "known_error": "This sort of defect wasn't checked systematically, but donors' levels deeper than 0.1 eV were 0.3 eV from measured ones on average, and anion vacancies' 0.5 eV; any level at which the 4f shell of Tb gains or loses an electron is missing, and so is any charge that needs one."}, "notes": ["Charges from +2 to 0 were calculated, in a supercell of 52 atoms whose images lie 10.2 Å apart. There, at one mean-value k-point, away from Γ, VASP relaxed 14 defect structures with PBEsol, and then, with r²SCAN, the best at each charge that the defect held. A relaxation stops, often at its first step in the second functional, once it is predicted to gain under 4 meV more in the first or 8 meV in the second, and that gain is counted. One that runs out of steps may have up to 50 meV left. The size correction (after Kumagai and Oba) uses a static permittivity of 9 to 22 by axis.", "VASP then ran HSE06 on four of the defect's structures and on the perfect cell, with the atoms held. Those are the states that were stable in r²SCAN or might become so, and the hybrid hasn't tested any other charge. The valence-band top is the perfect cell's highest level, moved by r²SCAN's step from its k-point to the true top, and the gap of 4.0 eV is HSE06's by our DFT code. These values leave out spin–orbit coupling, which hardly changes the ground state's gap.", "Only the nearest neighbours are listed, so longer bonds may be left out.", "The remaining notes are on the crystal's structure and ground state.", "The gap in r²SCAN is typically 20 to 30% too narrow, by our tests."], "caution": "Some of these results are doubtful; see the notes after them.", "structure": {"cell": {"a": 11.259, "b": 16.712, "c": 5.688, "beta": 117}, "sites": [["Na", "8f", 0.0801, 0.0931, 0.0731], ["Sb", "8f", 0.1421, 0.2453, 0.682], ["Sb", "8f", 0.214, 0.4318, 0.2758], ["O", "4e", 0, 0.8044, 0.25], ["O", "8f", 0.1357, 0.1357, 0.4932], ["O", "8f", 0.2067, 0.3158, 0.0422], ["O", "8f", 0.1935, 0.0131, 0.8996]], "relaxed_in": "r²SCAN", "starting_structure": "a measured one from the Crystallography Open Database"}, "values": {"host_band_gap_eV": 4.04, "stable_charges": [2, 0], "further_charges_may_be_stable": true, "transition_levels": [{"charges": "+2/0", "above_valence_band_eV": 2.89, "below_conduction_band_eV": 1.15}]}, "ground_state": {"method": "r²SCAN", "program": "our DFT code", "energy_above_hull_meV_per_atom": 0, "magnetic_order": "none"}, "notes_on_the_results": {"notes": ["As the Fermi level rises through the gap, the defect's charge goes from +2 to 0. (+2/0) lies 2.89 eV above the valence-band top and 1.15 eV below the conduction-band bottom. It takes more than one electron at once, but there the charge +1 lies 0.06 eV higher, so near that a negative U isn't shown. No negative state was found to be stable in the gap.", "Counting from the valence-band top, the study from r²SCAN's energies, in the same gap, has (+2/+1) at 2.45 eV; (+1/0) unsettled at 3.15 eV. That study's energy at a charge of +1 isn't plain r²SCAN's, whose self-interaction tends to spread a carrier. The trapped electron's energy is taken from its orbital, as calculated in the same structure without that carrier. Not all of that study's levels are settled.", "At a charge of +2, it has 6 O at 2.28 to 2.43 Å, where Na had 5 O at 2.29 to 2.46 Å, and one O atom has moved 0.9 Å towards the defect's site. At a charge of 0, it has 6 O at 2.16 to 2.44 Å, where Na had 5 O at 2.29 to 2.46 Å, and one O atom has moved 1.3 Å towards the defect's site.", "With self-interaction taken out, the study in r²SCAN traps an electron 1.59 eV from the conduction-band bottom, at a charge of +1. Methods can differ by half an eV or more on such a carrier, even on one structure.", "The 4f electrons of Tb are held in the core, so any band edge, level or trapping that they would bring is left out. No run was made at a negative charge, since the search stops where PBEsol shows no level of the defect's own for more electrons, so such a state isn't ruled out.", "HSE06 often makes so wide a gap too narrow, by a few tenths of an eV or, in the widest, by over 2 eV, so levels may lie further from one edge or both than is given, and one just inside the true gap may be missed."]}, "run_times": {"this_property": ["Our DFT code, r²SCAN single point (26 atoms, 24 k-points): 17 s on 4 vCPUs (Intel Xeon).", "Our DFT code, HSE06 single point with band energies (26 atoms, 18 k-points, bands at 3 k-points): 2.5 min on 16 vCPUs (Intel Xeon).", "Our DFT code, r²SCAN single point with band energies (26 atoms, 45 k-points, bands at 4 k-points): 13 s on 16 vCPUs (Intel Xeon).", "Our DFT code, r²SCAN DFPT Γ-point phonons, permittivity and Born charges with their ground state (26 atoms, 24 k-points, further k-points of its own for the field's response): 2.4 min on 16 vCPUs (Intel Xeon).", "pydefect, finite-size charge corrections, 25 runs: 1 to 3 s each on 4 vCPUs, summing to 56 s.", "Its runs, timed or not, include those on the perfect crystal, and the semilocal search for the defect's structures."]}}